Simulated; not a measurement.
{"formula": "DyNbO4", "space_group": "I4_1/a", "property": "electronic permittivity and Born charges", "method": {"name": "HSE06 perturbation theory, with the ions held, on the structure from r²SCAN", "program": "our DFT code", "known_error": "In our tests of HSE06 on 19 crystals without moments, the electronic permittivity was typically 2% from the measured one, and at worst 35% too low, but no tested crystal had 4f in the core."}, "notes": ["The indices and the reflectance, at normal incidence, hold well below the gap and above the vibrations, and the polarisability is by Clausius and Mossotti's relation. A single permittivity is a mean over directions, and the single index and the reflectance follow from the mean electronic permittivity. The principal indices are listed lowest first, and the birefringence is their spread.", "Tensors have x along a and y in the plane of a and b, and a Born tensor is that of the atom at its site's listed position, with a row for each direction of the field.", "The structure's stability wasn't tested in HSE06.", "The remaining notes are on the crystal's structure and ground state.", "Dy is calculated as trivalent, with its 4f electrons held in the core, so their moment and levels are left out. Its PAW file is pslibrary's, regenerated with an added f projector that was set by agreement with VASP.", "The gap in r²SCAN is usually too narrow, but the 4f levels that are left out, above all Pr's and Tb's, can really lie inside a wide gap, and make the real one narrower still."], "structure": {"origin_choice": 2, "cell": {"a": 5.191, "c": 10.965}, "sites": [["Dy", "4a", 0, 0.25, 0.125], ["Nb", "4b", 0, 0.25, 0.625], ["O", "16f", 0.1778, 0.0003, 0.2852]], "relaxed_in": "r²SCAN", "starting_structure": "a calculated one from the Materials Project"}, "values": {"electronic_permittivity": 4.19, "refractive_index": 2.05, "principal_refractive_indices": [2.008, 2.066, 2.066], "birefringence": 0.058, "reflectance_below_the_gap": 0.118, "electronic_polarisability_Å3_per_formula_unit": 9.09, "electronic_permittivity_tensor": [[4.27, 0, 0], [0, 4.27, 0], [0, 0, 4.03]], "born_charges_e": [{"site": "Dy", "mean": 4.28, "tensor": [[4.43, 0.25, 0], [-0.25, 4.43, 0], [0, 0, 3.97]]}, {"site": "Nb", "mean": 5.41, "tensor": [[5.52, -0.28, 0], [0.28, 5.52, 0], [0, 0, 5.2]]}, {"site": "O", "mean": -2.42, "tensor": [[-2.28, -0.86, 0.5], [-0.88, -2.7, 0.72], [0.38, 0.8, -2.29]]}]}, "ground_state": {"method": "r²SCAN", "program": "our DFT code", "energy_above_hull_meV_per_atom": 0, "magnetic_order_without_4f_moments": "none"}, "run_times": {"this_property": ["Our DFT code, HSE06 single point (12 atoms, 16 k-points): 17 s on 16 vCPUs (AMD EPYC).", "Our DFT code, HSE06 DFPT permittivity and Born charges with their ground state (12 atoms, 16 k-points): 98 s on 16 vCPUs (AMD EPYC).", "Together these used 31 vCPU-minutes."]}}